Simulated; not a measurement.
{"material": "amorphous SiO₂/largely crystalline HfO₂ with an oxide layer of 75% Sn and 25% Lu", "family": "dipole layers between amorphous silica and largely crystalline hafnia", "design": {"dopant": "Lu", "codopant": "Sn", "share": 75}, "added_cations_1e14_per_cm2": {"Lu": 1.81, "Sn": 5.44}, "method": "Learned potentials made this structure. NEP89 quenched the two films, and PET-MAD relaxed them, and then, with every mass set to 25 u, melted the middle of the stack at 5000 K, held it at 3200 K for 4.5 ps, cooled it to 1400 K in 9 ps and then to 100 K, and relaxed it. r²SCAN at 500 eV (PAW, Γ point, dipole correction) then relaxed it for up to 12 steps, towards 0.12 eV/Å. Atoms tagged 0 stayed where the potentials put them, and those tagged 2 moved as one body. The undoped stacks' and crystalline oxides' values were calculated beforehand in the DFT code, with the same PAW files. A threshold shift is the vacuum step of a blank, which is the same stack with a layer of HfO₂, less this stack's.", "check_against_measurements": "This method missed its check: for six elements, differences between mean shifts were 0.32 V off, where 0.25 was allowed and predicting no change gives 0.44. That supports a large change's direction, and not its size. The other quantities are unchecked. No measured shift was compared for Lu. No measured shift was compared for Sn.", "limits": "There is no silicon channel, gate metal or fixed charge, and the layer was put at the interface by hand. The potentials have no explicit long-range electrostatics. PET-MAD's energies favour large dipoles more than r²SCAN's do, so it probably exaggerates differences between layers. The slab's free faces can set its gap. The melt's height is fixed by an assumed volume for each oxide, which the added thickness mostly repeats.", "note": "This is one small glass. Its step scatters from glass to glass by 0.6 to 1.2 V, depending on the layer, so only the mean of many is a prediction. A state's shares are as the DFT code divides it among the atoms, and another division would give other shares.", "zero_of_the_shifts": "The blank only adds HfO₂ to HfO₂, which should shift nothing, yet its vacuum step lies 0.26 ± 0.05 V from that of the stack with no layer, for an unknown cause. So the zero of these shifts is unsure by about that much, and those from the blank were mostly more negative than the measured ones. This layer's mean shift is negative from the blank and positive from the stack with no layer, so the calculation doesn't show which way it moves a threshold.", "threshold_shift_of_all_cells_V": {"mean": -0.09, "standard_error": 0.071, "cells": 122, "mean_from_the_stack_with_no_layer": 0.162}, "r2SCAN": {"vacuum_step_hafnia_less_silica_eV": -1.39, "slab_gap_eV": 2.967, "highest_filled_state_shares": {"O": 0.91, "Si": 0.01, "Hf": 0.02, "Sn": 0.01, "Lu": 0.06}, "lowest_empty_state_shares": {"O": 0.59, "Si": 0.02, "Hf": 0.06, "Sn": 0.32, "Lu": 0.01}, "threshold_shift_V": 0.373, "largest_force_left_eV_per_angstrom": 0.056, "dopants": {"Lu": {"effective_coordination_number": 5.71, "oxygen_bond_angstrom": 2.245, "share_of_its_oxygens_on_Si": 0.55, "share_of_its_oxygens_on_Hf": 0.55}, "Sn": {"effective_coordination_number": 4.89, "oxygen_bond_angstrom": 2.02, "share_of_its_oxygens_on_Si": 0.44, "share_of_its_oxygens_on_Hf": 0.56}}, "Si_O_Si_bridges": 40, "oxygens_on_one_Si": 15, "O_O_bonds": 0}, "structure_from_the_learned_potentials": {"cell_angstrom": [10.5, 10.5, 29.0], "elements": "O Si O O O Si Si Si Si O O Si O O O O Si O O O O O O Si O Si O O O O O Si O O O O Si O O Si O O Si O Si Si O O O Si Si Si Si O Si Si O Si O O O Si Si O O O O O O O O O O Hf O O O Hf Hf Hf O O O Hf O O O O Hf Hf Hf Hf O Hf Hf O O O O O Hf Hf O O O Hf Hf Hf O O O O O O O Hf O O O O O O O Hf O O Hf Hf Hf O O Hf O O O O Hf O O O O O O Hf Sn O O O O O Lu O O Sn O O Sn O O O O O Sn Lu Sn O Sn", "tags": "10011101111111000001100011010111011110101011100001010001110100000111000122221112212121111111212211222121222122221112111221121212211122112211221211111111111111111111111", "positions_angstrom": [[4.854, 9.464, 11.874], [4.524, 10.298, 5.744], [1.972, 4.996, 6.29], [3.377, 0.087, 9.742], [1.826, 4.971, 10.478], [3.823, 1.345, 10.67], [3.104, 3.962, 6.86], [7.939, 7.837, 14.231], [5.776, 8.626, 10.831], [0.99, 8.894, 10.097], [2.38, 5.189, 15.346], [0.453, 8.497, 11.637], [3.361, 1.329, 12.242], [7.558, 2.73, 10.085], [4.598, 0.019, 7.382], [3.506, 0.895, 5.08], [0.924, 6.164, 6.755], [7.426, 4.479, 6.137], [9.435, 8.549, 8.454], [1.434, 8.308, 12.856], [7.383, 8.792, 10.918], [1.912, 10.171, 6.685], [0.801, 6.593, 8.324], [9.848, 1.529, 6.088], [7.34, 0.779, 15.594], [0.9, 2.127, 15.361], [3.828, 8.836, 5.52], [7.677, 0.766, 11.905], [4.62, 3.964, 6.193], [6.527, 3.009, 12.53], [4.432, 4.688, 10.797], [0.164, 7.766, 9.235], [3.237, 8.404, 8.038], [5.424, 1.477, 10.643], [5.831, 5.637, 12.907], [1.045, 5.68, 12.966], [3.673, 1.63, 13.775], [7.57, 10.186, 7.337], [5.172, 4.935, 15.806], [2.565, 8.672, 6.564], [8.827, 8.818, 15.258], [9.697, 3.078, 6.494], [6.801, 2.019, 11.334], [5.269, 7.116, 10.929], [5.662, 5.617, 11.309], [2.15, 1.126, 5.963], [9.974, 0.565, 7.401], [9.91, 5.659, 6.371], [6.497, 2.114, 6.724], [3.167, 4.229, 9.91], [7.138, 0.727, 6.153], [8.378, 10.038, 11.146], [8.919, 4.444, 6.843], [8.658, 4.427, 8.461], [4.135, 9.626, 8.666], [7.356, 4.163, 9.388], [5.469, 9.065, 9.314], [0.58, 5.381, 11.41], [6.092, 4.233, 8.339], [4.406, 0.337, 14.471], [2.488, 2.455, 6.859], [8.942, 10.105, 8.219], [6.124, 3.7, 6.796], [1.508, 7.546, 6.081], [8.492, 1.073, 5.308], [7.036, 5.262, 10.519], [8.807, 0.162, 9.711], [10.476, 6.948, 10.804], [3.309, 4.565, 8.325], [6.03, 0.002, 5.208], [0.724, 1.404, 5.231], [3.049, 2.626, 10.05], [3.454, 2.62, 22.102], [5.204, 3.736, 22.383], [10.457, 5.146, 21.901], [5.198, 5.107, 23.852], [3.051, 9.309, 18.032], [6.959, 0.667, 19.874], [6.918, 7.79, 19.628], [6.957, 1.153, 23.492], [6.955, 10.396, 21.91], [8.409, 9.315, 20.205], [1.703, 10.357, 23.864], [7.184, 4.566, 19.617], [6.952, 7.87, 22.093], [2.038, 6.361, 19.507], [3.572, 4.083, 18.112], [5.053, 0.99, 20.18], [3.466, 10.132, 19.767], [5.705, 0.236, 16.401], [10.472, 5.536, 19.789], [4.623, 2.45, 18.835], [3.442, 5.147, 21.901], [0.937, 2.581, 18.705], [8.708, 3.735, 22.386], [8.701, 5.11, 23.853], [8.464, 6.414, 19.798], [7.001, 7.608, 17.7], [8.71, 10.357, 23.862], [5.205, 10.358, 23.866], [5.202, 8.988, 22.393], [3.398, 3.753, 16.012], [3.451, 10.396, 21.909], [5.258, 8.944, 20.26], [10.457, 2.62, 22.104], [3.448, 6.398, 23.486], [1.705, 3.737, 22.389], [10.325, 9.633, 19.527], [10.456, 10.398, 21.905], [10.45, 7.872, 22.096], [5.208, 2.3, 23.912], [1.697, 7.55, 23.916], [6.495, 10.32, 18.184], [4.712, 1.939, 16.895], [4.499, 2.964, 14.29], [3.456, 1.151, 23.492], [1.483, 3.87, 20.211], [6.824, 2.466, 19.075], [7.196, 6.769, 15.262], [1.707, 2.3, 23.92], [5.202, 7.548, 23.914], [1.221, 7.731, 16.019], [3.968, 6.689, 17.728], [6.949, 6.4, 23.482], [9.564, 2.053, 17.13], [6.947, 5.146, 21.897], [9.04, 3.957, 16.582], [8.702, 8.988, 22.389], [10.456, 1.149, 23.493], [7.579, 4.724, 17.712], [9.738, 5.686, 15.838], [3.82, 5.469, 19.586], [6.958, 2.621, 22.099], [8.698, 7.55, 23.913], [8.911, 3.925, 20.325], [0.104, 7.496, 18.629], [1.7, 8.988, 22.39], [3.45, 7.871, 22.102], [5.709, 6.207, 19.703], [1.698, 2.58, 16.771], [1.701, 5.108, 23.863], [8.706, 2.301, 23.919], [5.245, 8.833, 15.855], [10.45, 6.402, 23.486], [6.132, 4.148, 14.121], [2.318, 2.163, 14.5], [9.687, 9.456, 11.921], [5.098, 3.892, 20.238], [3.837, 7.343, 14.243], [10.457, 4.389, 18.176], [9.488, 4.939, 13.701], [6.816, 8.736, 13.518], [9.847, 4.432, 11.62], [5.549, 6.878, 16.411], [1.697, 9.235, 20.285], [8.903, 6.95, 13.322], [1.916, 6.891, 14.331], [0.355, 0.62, 15.177], [10.427, 3.294, 14.885], [2.809, 1.498, 19.137], [9.605, 9.59, 17.648], [10.476, 1.047, 19.429], [2.089, 7.594, 17.811], [9.155, 7.417, 16.886], [9.168, 0.266, 16.122], [7.901, 3.891, 14.851], [4.878, 8.933, 13.775]]}, "structure_after_r2SCAN": {"cell_angstrom": [10.5, 10.5, 29.0], "elements": "O Si O O O Si Si Si Si O O Si O O O O Si O O O O O O Si O Si O O O O O Si O O O O Si O O Si O O Si O Si Si O O O Si Si Si Si O Si Si O Si O O O Si Si O O O O O O O O O O Hf O O O Hf Hf Hf O O O Hf O O O O Hf Hf Hf Hf O Hf Hf O O O O O Hf Hf O O O Hf Hf Hf O O O O O O O Hf O O O O O O O Hf O O Hf Hf Hf O O Hf O O O O Hf O O O O O O Hf Sn O O O O O Lu O O Sn O O Sn O O O O O Sn Lu Sn O Sn", "tags": "10011101111111000001100011010111011110101011100001010001110100000111000122221112212121111111212211222121222122221112111221121212211122112211221211111111111111111111111", "positions_angstrom": [[4.689, 9.3, 11.844], [4.524, 10.298, 5.744], [1.972, 4.996, 6.29], [3.299, 0.06, 9.69], [1.76, 4.945, 10.45], [3.723, 1.307, 10.624], [3.104, 3.962, 6.86], [7.679, 7.524, 14.147], [5.721, 8.555, 10.828], [0.956, 8.825, 10.148], [2.163, 4.912, 15.27], [0.364, 8.401, 11.651], [3.2, 1.196, 12.163], [7.492, 2.648, 10.013], [4.598, 0.019, 7.382], [3.506, 0.895, 5.08], [0.924, 6.164, 6.755], [7.426, 4.479, 6.137], [9.435, 8.549, 8.454], [1.308, 8.127, 12.881], [7.322, 8.762, 10.938], [1.912, 10.171, 6.685], [0.801, 6.593, 8.324], [9.848, 1.529, 6.088], [7.218, 0.517, 15.53], [0.708, 1.823, 15.27], [3.828, 8.836, 5.52], [7.602, 0.734, 11.885], [4.62, 3.964, 6.193], [6.464, 3.025, 12.427], [4.374, 4.614, 10.776], [0.131, 7.736, 9.24], [3.237, 8.404, 8.038], [5.327, 1.422, 10.643], [5.645, 5.564, 12.885], [0.838, 5.5, 12.917], [3.522, 1.426, 13.699], [7.57, 10.186, 7.337], [4.922, 4.701, 15.75], [2.565, 8.672, 6.564], [8.601, 8.484, 15.167], [9.697, 3.078, 6.494], [6.724, 1.974, 11.277], [5.261, 7.028, 10.825], [5.606, 5.538, 11.277], [2.15, 1.126, 5.963], [9.974, 0.565, 7.401], [9.91, 5.659, 6.371], [6.497, 2.114, 6.724], [3.102, 4.2, 9.89], [7.138, 0.727, 6.153], [8.324, 10.0, 11.145], [8.919, 4.444, 6.843], [8.658, 4.427, 8.461], [4.135, 9.626, 8.666], [7.354, 4.122, 9.382], [5.461, 9.081, 9.329], [0.454, 5.282, 11.332], [6.092, 4.233, 8.339], [4.245, 0.123, 14.374], [2.488, 2.455, 6.859], [8.942, 10.105, 8.219], [6.124, 3.7, 6.796], [1.508, 7.546, 6.081], [8.492, 1.073, 5.308], [7.013, 5.171, 10.554], [8.791, 0.126, 9.724], [10.378, 6.879, 10.774], [3.309, 4.565, 8.325], [6.03, 0.002, 5.208], [0.724, 1.404, 5.231], [2.962, 2.599, 10.018], [3.094, 2.185, 22.012], [4.844, 3.301, 22.293], [10.097, 4.712, 21.811], [4.837, 4.672, 23.762], [2.667, 8.943, 17.956], [6.604, 0.269, 19.8], [6.588, 7.377, 19.572], [6.597, 0.718, 23.403], [6.594, 9.962, 21.821], [8.066, 8.917, 20.111], [1.343, 9.922, 23.775], [6.865, 4.15, 19.5], [6.591, 7.436, 22.004], [1.703, 5.947, 19.44], [3.298, 3.743, 18.025], [4.7, 0.592, 20.088], [3.119, 9.75, 19.679], [5.543, 0.017, 16.287], [10.137, 5.135, 19.717], [4.277, 2.072, 18.752], [3.082, 4.712, 21.812], [0.602, 2.179, 18.59], [8.347, 3.3, 22.296], [8.34, 4.675, 23.763], [8.127, 6.003, 19.74], [6.687, 7.242, 17.644], [8.349, 9.923, 23.773], [4.844, 9.923, 23.776], [4.841, 8.553, 22.303], [3.173, 3.465, 15.93], [3.091, 9.961, 21.819], [4.91, 8.54, 20.163], [10.096, 2.185, 22.014], [3.087, 5.963, 23.397], [1.344, 3.303, 22.3], [9.991, 9.247, 19.464], [10.096, 9.963, 21.815], [10.09, 7.437, 22.007], [4.848, 1.865, 23.823], [1.336, 7.116, 23.826], [6.197, 9.977, 18.078], [4.478, 1.658, 16.798], [4.344, 2.76, 14.193], [3.095, 0.716, 23.403], [1.116, 3.443, 20.129], [6.482, 2.072, 19.001], [6.912, 6.5, 15.206], [1.347, 1.865, 23.83], [4.842, 7.113, 23.825], [0.921, 7.409, 15.984], [3.65, 6.374, 17.666], [6.589, 5.966, 23.392], [9.425, 1.7, 17.024], [6.587, 4.711, 21.807], [8.823, 3.621, 16.472], [8.342, 8.553, 22.299], [10.096, 0.714, 23.403], [7.352, 4.334, 17.621], [9.496, 5.353, 15.732], [3.505, 5.088, 19.514], [6.598, 2.186, 22.009], [8.337, 7.115, 23.824], [8.569, 3.496, 20.233], [-0.245, 7.094, 18.572], [1.34, 8.553, 22.3], [3.09, 7.436, 22.013], [5.395, 5.79, 19.606], [1.469, 2.298, 16.681], [1.341, 4.673, 23.774], [8.345, 1.866, 23.83], [5.036, 8.624, 15.796], [10.09, 5.967, 23.397], [5.922, 4.04, 14.067], [2.162, 1.906, 14.449], [9.612, 9.377, 11.938], [4.738, 3.488, 20.162], [3.627, 7.109, 14.281], [10.167, 4.026, 18.089], [9.276, 4.618, 13.56], [6.582, 8.466, 13.45], [9.741, 4.296, 11.436], [5.215, 6.652, 16.33], [1.356, 8.824, 20.206], [8.613, 6.62, 13.23], [1.695, 6.641, 14.323], [0.206, 0.299, 15.079], [10.216, 2.958, 14.748], [2.474, 1.112, 19.014], [9.353, 9.22, 17.555], [10.151, 0.654, 19.364], [1.744, 7.212, 17.781], [8.841, 7.054, 16.799], [9.022, -0.098, 16.016], [7.665, 3.618, 14.773], [4.654, 8.692, 13.716]]}, "run_times": ["melt and quench of 2 cells with the learned potential PET-MAD, 64 runs (167 atoms): 2,305 to 6,877 s each on 4 vCPUs (AMD EPYC, Intel Xeon).", "r²SCAN relaxation, 128 runs (167 atoms): 154 to 1,148 s each on 16 vCPUs (AMD EPYC, Intel Xeon).", "HSE06 single point, 4 runs (167 atoms): 559 to 958 s each on 16 vCPUs (AMD EPYC, Intel Xeon)."]}